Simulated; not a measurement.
{"formula": "FePd9Bi2", "space_group": "P4/mmm", "property": "magnetic ground state among collinear orders", "method": {"name": "r²SCAN", "program": "dft", "known_error": "On metals of V to Ni other than oxides and halides in our tests, it told rightly whether a magnet has a net moment or is an antiferromagnet in 82 of 96, made strong magnets' net moments 14% too large on average, and gave moments to 13 of 22 that have no magnetic order. Its competing phases and elements may have used any of our builds. Put on one zero, their energies agreed within 0.13 meV per atom in nine of ten, but about one magnetic run in fifty ended in another state."}, "notes": ["The moments are spins alone, and a site's is that within a sphere whose radius is about 0.4 of its atom's shortest bond.", "A label such as Pd1 counts that element's sites, in the structure's order.", "The values with spin–orbit coupling rest on a further run, with no atom moved and the spins started along c. All the others leave it out.", "Moments that are too large can reverse the polarisation's sign, as they do in iron.", "r²SCAN puts the magnetic metals Cr, Fe and Co too low in energy beside many of their compounds, so one that has been made can seem unstable, most of all where that element is among its competing phases.", "In our tests r²SCAN made most magnetic metals' net moments too large, a few by over half. A weak moment can be several times too large, and even a large one may not be real."], "caution": "Some of these results are doubtful; see the notes after them.", "values": {"magnetic_order": "ferromagnetic", "kind_of_order_is_decided_in_this_method": true, "net_moment_μB_per_formula_unit": 4.38, "magnetisation_T": 0.26, "site_moments_μB": {"Fe": 3.63, "Pd1": 0.22, "Pd4": 0.16}, "spin_polarisation_at_fermi_level_percent": -62, "with_spin_orbit": {"sizes_of_spin_moments_μB": {"Fe": 3.63, "Pd": {"from": 0.0, "to": 0.23}}, "net_spin_moment_μB_per_formula_unit": 4.39}, "without_it_on_the_same_k_points": {"sizes_of_spin_moments_μB": {"Fe": 3.63, "Pd": {"from": 0.0, "to": 0.23}}, "net_spin_moment_μB_per_formula_unit": 4.38}, "list_of_orders": [{"order": "parallel spins", "energy_meV_per_magnetic_atom": 0}, {"order": "spins opposed in none of the Fe–Fe pairs at 4.03 Å and all at 12.04 Å", "energy_meV_per_magnetic_atom": 5.2}, {"order": "spins opposed in 1/4 of the Fe–Fe pairs at 4.03 Å and none at 12.04 Å", "energy_meV_per_magnetic_atom": 24}, {"order": "spins opposed in half of the Fe–Fe pairs at 4.03 Å and all at 12.04 Å", "energy_meV_per_magnetic_atom": 41}, {"order": "spins opposed in all of the Fe–Fe pairs at 4.03 Å and all at 12.04 Å", "energy_meV_per_magnetic_atom": 58}]}, "structure": {"cell": {"a": 4.029, "c": 12.035}, "sites": [["Fe", "1a", 0, 0, 0], ["Pd", "1c", 0.5, 0.5, 0], ["Pd", "2e", 0, 0.5, 0.5], ["Pd", "2h", 0.5, 0.5, 0.3302], ["Pd", "4i", 0, 0.5, 0.1513], ["Bi", "2g", 0, 0, 0.3219]], "relaxed_in": "r²SCAN", "starting_structure": "a calculated one from the Alexandria database"}, "ground_state": {"method": "r²SCAN", "program": "dft", "energy_above_hull_meV_per_atom": 13}, "notes_on_the_results": {"notes": ["By their coarse meshes of k-points, the list's energies can be several meV off.", "The polarisation is averaged over about 0.1 eV, and is negative since it favours the minority spin.", "This is the lowest state found from eight collinear starts. The list's distances and energies, per Fe, are from rougher runs with fewer k-points, on the structure relaxed from parallel spins. With the full k-points, and relaxed only where that promised a gain, the best other state lies 10.4 meV per Fe higher. The list leaves out further states, from +44 up."]}}